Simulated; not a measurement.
{"formula": "Li2UZrO6", "space_group": "R3", "property": "refractive index and optical absorption", "method": {"name": "r²SCAN by independent particles, moved to HSE06's gap, without excitons, local fields, phonons or spin–orbit coupling", "program": "dft", "known_error": "In our tests on 54 crystals with direct gaps over 1.2 eV, it missed the refractive index measured below the gap by 3% on average, while Abbe numbers were about a quarter too high, and absorption near the edge was often only half the measured."}, "notes": ["With an empty 5f shell, the real absorption can begin far under HSE06's gap. UO₃'s begins about 1 eV under it (Wei et al., Chem. Sci. 16, 6744, 2025), and uranyl salts absorb from 2.5 eV (Skrodzki et al., Sci. Rep. 8, 11629, 2018), though our HSE06 gives UO₂F₂ a gap of 5.0 eV. If p, d or f levels of uranium form a band edge, spin–orbit coupling mixes them, which can brighten a weak or forbidden transition, though not one that parity forbids. r²SCAN misplaces the f levels of uranium, so the transitions from or to them are unreliable.", "The onsets share the error of HSE06's gap. In our three tests on gaps that end in an empty f level, HSE06 without spin–orbit coupling lay 0 to 1.1 eV above the measured optical gap.", "Coordinates of k are in the reciprocal axes of the conventional cell.", "The remaining notes are on the crystal's structure and ground state.", "Where empty 5f levels set the gap, that in r²SCAN can be far narrower than a hybrid functional's, and we haven't tested it against measurement.", "With spin–orbit coupling a gap in r²SCAN is usually too narrow, so it needn't be nearer the real one than the gap without."], "caution": "Some of these results are doubtful; see the notes after them.", "values": {"refractive_index_at_long_wavelengths": 2.08, "electronic_permittivity": 4.34, "refractive_index_at_589_nm": 2.14, "refractive_index_at_589_nm_by_polarisation": {"across c": 2.13, "along c": 2.15}, "birefringence_at_long_wavelengths": 0.019, "birefringence_at_589_nm": 0.021, "abbe_number": 26, "onset_of_direct_absorption_at_1_per_μm_eV": 3.97, "onset_above_band_gap_eV": 0.07, "onset_of_direct_absorption_at_10_per_μm_eV": 4.75, "direct_absorption_at_589_nm_per_μm": 0, "efficiency_of_an_ideal_solar_cell_0.5_μm_thick_by_direct_absorption_percent": 0.0}, "structure": {"cell": {"a": 5.314, "c": 14.478}, "sites": [["Li", "3a", 0, 0, 0], ["Li", "3a", 0, 0, 0.4938], ["U", "3a", 0, 0, 0.7151], ["Zr", "3a", 0, 0, 0.217], ["O", "9b", 0.0329, 0.3457, 0.7914], ["O", "9b", 0.0325, 0.6852, 0.2929]], "relaxed_in": "r²SCAN", "starting_structure": "a calculated one from the Alexandria database"}, "ground_state": {"method": "r²SCAN", "program": "dft", "energy_above_hull_meV_per_atom": 48, "magnetic_order": "none"}, "notes_on_the_results": {"notes": ["Every transition is moved up by 1.60 eV, which makes the least direct gap 3.93 eV, as in HSE06. The band gap in HSE06 is 3.90 eV, and without phonons nothing is absorbed between the two.", "The transition across r²SCAN's least direct gap, at a point near k = (0.32, −0.05, 0.67), is forbidden or nearly so: its Kane energy 2|p|²/m is under 0.01 eV. No transition at that point up to 3.0 eV higher has a mean Kane energy of 1 eV.", "The polarisations' onsets lie close together: their spread, from where one reaches 1 per μm to where all do, is 0.01 eV.", "Up to 11 eV, the mean ε₂, smoothed by 0.1 eV, has peaks of 4.6 at 5.4 eV, 4.2 at 6.7 eV and 5.3 at 7.8 eV.", "Spin–orbit coupling, which is left out, narrows the least direct gap by 0.27 eV, and may move the onsets by as much."]}, "run_times": {"this_property": ["HSE06 single point with band energies (10 atoms, 98 k-points, bands at 3 k-points): 52 s on 16 vCPUs (Intel Xeon).", "r²SCAN single point with independent-particle optics (10 atoms, 162 k-points, 81-point k-mesh for the optics, 79 bands, k·p interpolation between the k-points): 34 s on 4 vCPUs (Intel Xeon).", "r²SCAN single point with independent-particle optics (10 atoms, 162 k-points, 1 k-point for the optics, 32 empty bands): 17 s on 4 vCPUs (Intel Xeon).", "Together these used 17 vCPU-minutes."]}}